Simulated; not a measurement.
{"film": "amorphous In–Ga–Zn oxide (In:Ga:Zn = 1:2:1)", "defect": "one H in an oxygen vacancy", "method": "Plane-wave PAW DFT in VASP 6.6.1, with the potentials In_d, Ga_d_GW, Zn, O and H, at 450 eV, in a periodic amorphous cell of about 72 metal atoms, made self-consistent at the one k-point (¼, ¼, ¼). Each run begins with a rough one in PBEsol, which in a charged cell gives a BRMIX warning, as it starts from neutral atoms. Every run is a single point at a structure that r²SCAN relaxed in our DFT code, in a cell that a learned potential had quenched. A defect's structure is a minimum from a search about one site. It needn't be the lowest there, nor its charge the stable one. The cell has one defect for about 100 O, and a uniform background cancels any charge. Its O are matched to the perfect film's by the least movement, which also names any vacant site, and a distance from the defect is from the nearest of that site and its H. r²SCAN and LAK are meta-GGAs, and HSE06 is a screened hybrid. A hyperfine coupling, as ESR or ENDOR sees it, is between the cell's one unpaired electron and a nucleus, with the atoms at rest, scalar relativity and no spin–orbit coupling. It has an isotropic (Fermi contact) part and a dipolar one, and its principal values include both. The core's polarisation is included for O, and left out for the metals. The nuclear g-factors are 5.586 for ¹H, −0.758 for ¹⁷O, 1.231 for ¹¹⁵In, 1.344 for ⁶⁹Ga and 0.350 for ⁶⁷Zn, from PySCF's table. An atom's spin is that within its own sphere, so the atoms' spins add up to less than one, and H's small sphere holds only about 37% of a neutral H atom's. The spread is the share of the atoms over which the spin lies, by the participation ratio of their spins' sizes. The pattern's standard deviation is that in field of all the ESR lines together, resolved splittings included, from the couplings of all the cell's In, Ga and H, taken as those isotopes, over all directions, at a g of 2 and in a much greater field. It isn't one line's width, and where one nucleus gives most of it, ESR may see separate lines. In, Ga and Zn count as bonded to O within 2.65, 2.35 and 2.5 Å, and to H within 2.45, 2.2 and 2.25, and H to O within 1.3.", "film's_making": "The film is modelled by 8 cubic, periodic and stoichiometric cells of 171 atoms, with no surface and no hydrogen of their own. A learned potential cooled each from a melt, at 10 K/ps from 1,900 to 700 K, at no pressure. r²SCAN relaxed the cells to zero pressure, though a cube keeps a shear stress of about 1 GPa, and aged them: it put a vacancy (neutral, and +2) or a proton at each O, or a hydride beside each metal atom, relaxed, undid that and relaxed again, and kept any form that was over 0.04 eV lower with no O–O or metal–metal bond. A wider search can still find lower ones. A sputtered or ALD film isn't made so, and its structure may differ.", "known_errors": "Such a form is almost never the stable one, and many sites have none. Of about 2,100, 99% lay over the mean of the two neighbouring charges in HSE06, and a neutral H atom by 1.7 to 3.2 eV. In eight small radicals in r²SCAN, each element's largest principal values were on average within 3% of those of PySCF with all electrons. In another, whose spin lies in a p orbital of O, r²SCAN's isotropic part there was 50% too large, and HSE06's 4%. At a Zn with spin in its d shell, the core's term that is left out can exceed the isotropic coupling. In six defects' cells in r²SCAN, four k-points moved the largest isotropic coupling by at most 3%, though in three the gap closed, so a larger cell, which wasn't tried, might not hold the electron so. LAK's and HSE06's values are at r²SCAN's structure, and would differ at their own. No second code has repeated a film.", "lab_check": "Against the largest principal values at ten nuclei, of interstitial Zn in ZnSe, H in CaF₂, muonium in MgO and the radicals ZnH, GaO and InO, HSE06's median miss was 5%, with eight within 30%, which passes our bars of 15% and three quarters. r²SCAN's was 5%, and LAK's 6%. But the only Ga and In among them, in GaO and InO, were 46 and 68% too small in HSE06, 30 and 44% in r²SCAN, and 10 and 12% in LAK. We found no measured coupling of a vacancy, or in a film.", "series": "Hyperfine couplings: single H atoms in oxygen vacancies in amorphous In–Ga–Zn oxide (In:Ga:Zn = 1:2:1)", "cell": {"name": "cell 8, site 113", "atoms_with_no_defect": "In18 Ga36 Zn18 O99", "side_Å": 12.93, "film's_density_g/cm³": 5.66}, "charge": "0", "hydrogen_is": "H on metal", "metals_about_the_vacant_site_in_the_perfect_film": "Ga2Zn", "atoms_within_4_Å_of_the_defect_or_described_below,_by_their_numbers_in_this_cell,_xyz_in_Å": "the vacant site: -0.13 0.43 -0.51; H 170: 0.00 0.00 0.00; Ga 44: 1.65 -0.08 0.10; Zn 57: -1.41 -0.67 -0.81; Ga 30: -0.70 1.77 -1.68; O 157: -1.19 1.06 2.04; O 108: 2.11 -0.38 -1.61; O 143: 1.99 1.46 1.07; Ga 45: 0.60 1.29 2.37; O 138: 1.99 -1.51 1.20; O 147: 0.46 3.15 -1.18; O 122: -1.26 -2.65 -0.46; O 134: -0.05 1.39 -3.35; O 77: -3.04 -0.22 0.33; O 131: -2.42 2.42 -1.50; Zn 66: 1.69 0.69 -3.23; O 76: -2.81 -1.22 -2.32; Zn 71: -2.40 -2.54 1.11; Ga 39: -2.89 0.11 2.31; O 84: -2.10 -1.60 2.68; O 101: 1.62 0.19 3.43; O 82: 1.55 -3.40 -1.02; In 2: -3.84 1.78 -0.16; In 3: -0.89 1.89 -5.15", "about_this_form": ["In r²SCAN this form's highest filled level lies over the conduction edge or within 0.3 eV of it, so in a larger cell the band may take its electrons."], "electrons": "one more than O²⁻, OH⁻, H⁻ and H₂ need", "energy_over_the_mean_of_the_two_neighbouring_charges'_forms_in_HSE06_in_dft,_which_is_positive_if_this_form_is_never_the_stable_one_eV": 1.0, "spin's_spread": {"r²SCAN": 0.045, "LAK": 0.042, "HSE06": 0.038}, "atom_with_the_most_spin_in_its_sphere": {"r²SCAN": "Ga 30", "LAK": "Ga 30", "HSE06": "Ga 30"}, "nuclei,_which_are_any_H_and_the_atoms_with_the_most_spin_or_contact_density": [{"nucleus": "¹H of atom 170", "neighbours_(and_how_many_O_each_metal_has)": "Ga at 1.65 Å (3 O), Zn at 1.76 Å (3 O); nearest O at 2.59 and 2.68 Å", "spin_in_s,_p_and_d": {"r²SCAN": "0.034 0.004 0.000", "LAK": "0.032 0.004 0.000", "HSE06": "0.032 0.004 0.000"}, "isotropic_coupling_MHz": {"r²SCAN": 138, "LAK": 126, "HSE06": 127}, "principal_values_MHz": {"r²SCAN": [129, 131, 154], "LAK": [117, 119, 143], "HSE06": [117, 120, 144]}}, {"nucleus": "⁶⁹Ga of atom 30", "neighbours": "O at 1.84, 1.85 and 1.87 Å; nearest metal Zn at 2.69 Å", "from_the_defect_Å": 1.87, "in_the_perfect_film": "O at 1.83, 1.84, 1.84 and 1.84 Å; nearest metal Zn at 3.01 Å", "moved_from_there_Å": 0.25, "spin_in_s,_p_and_d": {"r²SCAN": "0.106 0.089 0.007", "LAK": "0.114 0.096 0.006", "HSE06": "0.114 0.096 0.010"}, "isotropic_coupling_MHz": {"r²SCAN": 2092, "LAK": 2243, "HSE06": 2217}, "principal_values_MHz": {"r²SCAN": [2033, 2035, 2207], "LAK": [2177, 2178, 2374], "HSE06": [2154, 2154, 2342]}}, {"nucleus": "⁶⁷Zn of atom 57", "neighbours": "O at 2.01, 2.04 and 2.13 Å; H at 1.76 Å; nearest metal Ga at 2.69 Å", "from_the_defect_Å": 1.72, "in_the_perfect_film": "O at 1.88, 1.95, 2.02 and 2.11 Å; nearest metal Zn at 2.79 Å", "moved_from_there_Å": 0.23, "spin_in_s,_p_and_d": {"r²SCAN": "0.032 0.029 0.017", "LAK": "0.031 0.030 0.015", "HSE06": "0.035 0.032 0.015"}, "isotropic_coupling_MHz": {"r²SCAN": 150, "LAK": 138, "HSE06": 155}, "principal_values_MHz": {"r²SCAN": [141, 145, 164], "LAK": [129, 132, 153], "HSE06": [146, 148, 170]}}, {"nucleus": "⁶⁹Ga of atom 44", "neighbours": "O at 1.80, 1.83 and 1.85 Å; H at 1.65 Å; nearest metal Ga at 2.84 Å", "from_the_defect_Å": 1.65, "in_the_perfect_film": "O at 1.80, 1.85, 1.86 and 1.88 Å; nearest metal Ga at 2.87 Å", "moved_from_there_Å": 0.15, "spin_in_s,_p_and_d": {"r²SCAN": "0.024 0.036 0.008", "LAK": "0.024 0.037 0.008", "HSE06": "0.024 0.037 0.008"}, "isotropic_coupling_MHz": {"r²SCAN": 458, "LAK": 443, "HSE06": 448}, "principal_values_MHz": {"r²SCAN": [432, 433, 509], "LAK": [417, 417, 494], "HSE06": [422, 422, 499]}}, {"nucleus": "¹⁷O of atom 131", "neighbours_(and_how_many_O_each_metal_has)": "Ga at 1.85 Å (3 O), Zn at 1.90 Å (4 O), In at 2.05 Å (5 O)", "from_the_defect_Å": 3.2, "in_the_perfect_film": "Ga at 1.84 Å (4 O), Zn at 1.92 Å (4 O), In at 2.06 Å (5 O)", "moved_from_there_Å": 0.16, "spin_in_s,_p_and_d": {"r²SCAN": "0.010 0.051 0.000", "LAK": "0.010 0.056 0.000", "HSE06": "0.010 0.050 0.000"}, "isotropic_coupling_MHz": {"r²SCAN": -90, "LAK": -91, "HSE06": -92}, "principal_values_MHz": {"r²SCAN": [-79, -80, -111], "LAK": [-80, -81, -111], "HSE06": [-80, -81, -113]}}, {"nucleus": "¹⁷O of atom 134", "neighbours_(and_how_many_O_each_metal_has)": "Ga at 1.84 Å (3 O), Zn at 1.88 Å (4 O), In at 2.04 Å (6 O)", "from_the_defect_Å": 3.01, "in_the_perfect_film": "Ga at 1.84 Å (4 O), Zn at 1.87 Å (4 O), In at 2.04 Å (5 O)", "moved_from_there_Å": 0.08, "spin_in_s,_p_and_d": {"r²SCAN": "0.009 0.039 0.000", "LAK": "0.009 0.045 0.000", "HSE06": "0.009 0.039 0.000"}, "isotropic_coupling_MHz": {"r²SCAN": -84, "LAK": -84, "HSE06": -85}, "principal_values_MHz": {"r²SCAN": [-75, -76, -100], "LAK": [-76, -76, -101], "HSE06": [-76, -77, -102]}}, {"nucleus": "¹¹⁵In of atom 3", "neighbours": "O at 2.04, 2.12, 2.15, 2.16, 2.21 and 2.61 Å; nearest metal Ga at 3.03 Å", "from_the_defect_Å": 4.93, "in_the_perfect_film": "O at 2.04, 2.12, 2.15, 2.17 and 2.19 Å; nearest metal Ga at 3.06 Å", "moved_from_there_Å": 0.09, "spin_in_s,_p_and_d": {"r²SCAN": "0.008 0.003 0.001", "LAK": "0.007 0.003 0.001", "HSE06": "0.008 0.003 0.001"}, "isotropic_coupling_MHz": {"r²SCAN": 251, "LAK": 201, "HSE06": 212}, "principal_values_MHz": {"r²SCAN": [247, 247, 259], "LAK": [196, 196, 209], "HSE06": [207, 207, 220]}}], "ESR_pattern's_standard_deviation_mT": {"whole": {"r²SCAN": 90.6, "LAK": 94.3, "HSE06": 93.5}, "without_the_nucleus_that_adds_most": {"r²SCAN": 35.0, "LAK": 29.2, "HSE06": 29.9}}, "run_times": ["r²SCAN single point with spin, and hyperfine couplings, in VASP (171 atoms): 1,841 s on 16 vCPUs (Intel Xeon).", "LAK single point with spin, and hyperfine couplings, in VASP (171 atoms): 3,116 s on 16 vCPUs (AMD EPYC).", "HSE06 single point with spin, and hyperfine couplings, in VASP (171 atoms): 3,699 s on 32 vCPUs (Intel Xeon)."]}